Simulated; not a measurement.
{"formula": "MnSn2S4", "space_group": "Imma", "property": "magnetocrystalline anisotropy and orbital moments", "method": {"name": "r²SCAN with spin–orbit coupling, in the projected form, by second variation, summed by tetrahedra, without the spins' canting", "program": "dft", "known_error": "On 20 ferromagnetic metals in our tests, given their measured structures and orders, it had the measured easy direction for 16 and the anisotropy constant within a factor of two for 10, but another order can reverse its sign. r²SCAN has no unique form for spins that can tilt. On 60 random magnets with small cells, in the DFT code but with smearing, older PAW data and coarser k-meshes, the spin–orbit part in its multicollinear form, which we trust less, differed from the projected form's by a median of 21%, and had the other sign for 6."}, "notes": ["These values belong to the calculated collinear order, which may well not be the real one, and another order would have others.", "The anisotropy field is 2K/M, the magnetic hardness is √(K/μ₀M²), and the bound on the energy product is for a coercivity as large as that field.", "The anisotropy is for 0 K, and includes the dipolar energy. We haven't tested the orbital moments against measurements.", "An element's sites are numbered as they come in the structure.", "The remaining notes are on the crystal's structure and ground state.", "Without a U, r²SCAN can turn an insulating sulfide or selenide with moments into a metal, as r²SCAN did GaV₄S₈ in our tests, though most such metals had no gap in HSE06 either.", "r²SCAN can give a metal moments that are too large, or that the real one lacks, and can choose the wrong order."], "structure": {"cell": {"a": 7.44, "b": 8.644, "c": 9.772}, "sites": [["Mn", "4c", 0.25, 0.25, 0.25], ["Sn", "4a", 0, 0, 0], ["Sn", "4e", 0, 0.25, 0.6846], ["S", "8h", 0, 0.0585, 0.2609], ["S", "8i", 0.2274, 0.25, -0.0144]], "relaxed_in": "r²SCAN", "starting_structure": "a calculated one from the Alexandria database"}, "values": {"anisotropy_constant_MJ_per_m3": 0.044, "anisotropy_energy_meV_per_magnetic_atom": 0.044, "easy_axis": "c", "hard_axis": "a", "direction_is_clear_of_the_k_point_error": true, "anisotropy_field_T": 0.35, "magnetic_hardness_parameter": 0.75, "bound_on_the_energy_product_kJ_per_m3": 20, "spin_magnetisation_T": 0.32, "orbital_moments_μB": {"spins along c": {"Mn": 0.005, "Sn2": 0.003}, "spins along b": {"Mn": 0.006, "Sn2": 0.001}}}, "ground_state": {"method": "r²SCAN", "program": "dft", "energy_above_hull_meV_per_atom": 112, "magnetic_order": "ferromagnetic"}, "notes_on_the_results": {"notes": ["Spin–orbit coupling is added to the collinear state by second variation. In r²SCAN the spin moments within atomic spheres are Mn 4.11, S1 −0.05 μB.", "The easiest direction is c. Spins along b cost 0.044 meV per magnetic atom more, and along a, the hardest, 0.109. The barrier between the first two is K = 0.044 MJ/m³, to within about 0.006 from the k-points and how they are summed.", "In meV per magnetic atom, the energy along b less that along c is made of +0.045 from spin–orbit coupling in second variation with smearing, −0.002 from removing the smearing and +0.000 from the dipolar fields between the atoms (without a sample's shape). Half the change in each element's spin–orbit energy is Mn +0.056, Sn −0.024, S +0.011. That splits what two elements cause together equally between them, and would add up to the first part if second order were exact.", "Orbital moments are means over a site's atoms, projected on orthogonalised (Löwdin) atomic orbitals, in second variation, and positive where parallel to the atom's spin.", "The dipolar part is summed over the spin density of the run without spin–orbit coupling. It leaves out each atom's field on itself, taking an atom to be all the points that lie nearest to it.", "In its projected form, r²SCAN sees the spin density only along the direction that is being tested, so a tilt of the spins away from that direction has no exchange field. Symmetry lets the spins cant when they lie along some of these directions. The projected form leaves out the energy of that canting, which can exceed the whole anisotropy, and reverse its sign.", "The finest k-mesh has 1,000 points. The directions' energies are summed on it by tetrahedra, which have no smearing but converge more slowly with the k-mesh. The density, the spin and orbital moments and the elements' shares have a Gaussian smearing of 0.1 eV. The PAW data and the cutoff, of 528 eV, are the defaults of the DFT code."]}, "run_times": {"this_property": ["r²SCAN single point (14 atoms, 5×5×5 k-mesh, spin-polarised): 53 s on 4 vCPUs (Intel Xeon).", "NumPy and SciPy, dipolar sum over the spin density: 21 s on 4 vCPUs (Intel Xeon).", "r²SCAN single point with force-theorem magnetic anisotropy, continued from the converged state (14 atoms, 5×5×5 k-mesh, 10×10×10 k-mesh for the non-self-consistent bands, spin-polarised): 6.0 min on 4 vCPUs (Intel Xeon).", "Together these used 29 vCPU-minutes."]}}